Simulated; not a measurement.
{"formula": "VCrFeSi", "space_group": "F-43m", "property": "optical response and colour of a metal", "method": {"name": "r²SCAN", "program": "dft", "known_error": "In our tests on 21 metals, its reflectance near 633 nm missed the measured one by 4 percentage points in the median, but by 19 to 28 in copper, TiN and AuAl₂, and in an earlier test by 38 in VN."}, "notes": ["The spectrum is that of independent particles, without local fields or spin–orbit coupling. The free electrons' damping isn't calculated, but taken as 0.1 eV. The transitions between bands are smeared by 0.1 eV, and their lifetimes, which would smooth peaks and dips, are left out.", "A reflectance is a flat surface's at normal incidence, and the colour is that of its mirror reflection in daylight. They and ε are means over polarisations. The film is free-standing and has that mean ε, and the sunlight is AM1.5G. The sphere is far smaller than the wavelength, and a value for a range is a mean over photon energy.", "These are the figures of the magnetic order that is given, and can change much with that order. The plasma energy and colour can be far off if the moments are false.", "The lowest plasmon is taken as the first energy at which ε₁ rises through zero with an ε₂ under 2, or under 5 if that zero is sharp. The strongest peak of energy loss can lie far higher. Over 8 eV ε₁ often grazes zero, so the plasmon can be many eV wide, and another zero could have counted. Its energy hasn't been tested against measurement.", "The remaining notes are on the crystal's structure and ground state.", "r²SCAN puts the magnetic metals Cr, Fe and Co too low in energy beside many of their compounds, so one that has been made can seem unstable, most of all where that element is among its competing phases.", "r²SCAN can give a metal moments that are too large, or that the real one lacks, and can choose the wrong order."], "structure": {"cell": {"a": 5.663}, "sites": [["V", "4a", 0, 0, 0], ["Cr", "4c", 0.25, 0.25, 0.25], ["Fe", "4d", 0.75, 0.75, 0.75], ["Si", "4b", 0.5, 0.5, 0.5]], "relaxed_in": "r²SCAN", "starting_structure": "a calculated one from the Open Quantum Materials Database"}, "values": {"unscreened_plasma_energy_of_free_electrons_eV": 2.83, "lowest_plasmon_eV": 9.69, "interband_onset_eV": null, "reflectance_percent": {"450 nm": 59, "550 nm": 61, "633 nm": 56, "650 nm": 55}, "permittivity_at_633_nm": {"ε1": 30, "ε2": 28}, "interband_ε2": {"0.5 eV": 18, "0.75 eV": 26, "1 eV": 16, "1.25 eV": 21, "1.5 eV": 21, "2 eV": 29, "3 eV": 36, "5 eV": 10}, "colour_CIELAB": {"L*": 82, "a*": -3, "b*": -1, "C*": 3}, "sunlight_absorbed_by_an_opaque_piece_percent": 45, "daylight_through_a_10_nm_film_percent": 10, "absorption_of_a_small_sphere_in_water_um2_per_um3": {"400 to 700 nm": 5.9, "700 to 1350 nm": 2.5}, "mean_interband_ε2_from_800_to_2500_nm": 20}, "ground_state": {"method": "r²SCAN", "program": "dft", "energy_above_hull_meV_per_atom": 77, "magnetic_order": "ferrimagnetic"}, "notes_on_the_results": {"notes": ["The mean ε₁ first rises through zero at 0.45 eV, but with an ε₂ of 28 that is too damped to count as a plasmon. The lowest zero that is sharp, or has little loss, is the plasmon at 9.69 eV.", "Up to 8 eV, the mean ε₂ of the transitions between bands has local peaks of 26 at 0.8 eV and 43 at 2.3 eV. It is already over 1 at 0.3 eV, the lowest energy that is looked at, so no onset is given. A clear window, in which it stays under 1 just above the plasmon, is looked for only where the plasmon lies under 5 eV.", "The absorption of a small sphere of it in water has no strong, clear peak between 0.5 and 5 eV, but rises to 51 μm² per μm³ by 5 eV. The sphere's plasmon needs ε₁ near −3.5 and a small ε₂."]}, "run_times": {"this_property": ["r²SCAN single point with independent-particle optics (4 atoms, 17×17×17 k-mesh, 55 bands, k·p interpolation between the k-points, spin-polarised): 81 s on 4 vCPUs (AMD EPYC)."]}}